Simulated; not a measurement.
{"formula": "KGdW2O8", "space_group": "C2/c", "property": "orbital make-up of the electronic states", "method": {"name": "r²SCAN, with Löwdin's projections of the states", "program": "our DFT code", "known_error": "In our tests on 61 crystals, our DFT code and VASP agreed within 0.05 eV on a centre and 1 point on a share nine times in ten, but another choice of orbitals often changes a share by 10 to 60% of itself, and typically moves a centre by 0.1 eV, or by 0.3 for an early metal's d and 0.7 for a metal's p."}, "notes": ["Our DFT code projects the states on free atoms' orbitals, made orthogonal by Löwdin's method, and our own script averages over energy, so counts and shares are approximate.", "A shell's centre is the mean energy of the middle 80% of its filled states, over all its element's atoms, and its marks are the means around their 10% and 90% points. Its count includes its share of the bonds, so a formally empty shell has one too.", "What a shell has below the lowest energy that is counted, as in the 2s bands of N, O and F, is left out, so its count can be short.", "r²SCAN puts Gd's filled 4f states about 3 eV too high, and its empty ones too low.", "Energies are from the valence-band top, and states are counted down to −12 eV, or −17 for K 3p. A shell may have gaps between its marks, so its centre is a mean and needn't be a level. Weight in a distant band can pull a mark far out, and the centre too.", "The shares of the highest filled and the lowest empty state are means over any states that are degenerate with them. Those within 0.3 eV can differ, since a flatter band nearby can outweigh that state.", "The rest of the states lies in shells that aren't named, such as most elements' outer s, or in no orbital, as between the atoms. Most metals' empty p shells aren't projected on, so their neighbours' counts and shares take in part of that weight.", "The d shell of Gd is wide enough to take in part of the neighbours' states, so its weight in the filled states can be too high.", "These states are calculated without spin–orbit coupling, which would split Gd 4f and W 5d.", "The remaining notes are on the crystal's structure and ground state.", "In a wide-gap oxide of Ti, V, Nb, Ta, Mo or W, the gap in r²SCAN is typically 0 to 15% below the measured edge of absorption, by our tests.", "r²SCAN can choose the wrong magnetic order, or give one to a crystal that really has none."], "caution": "The crystal's structure or ground state is in some doubt; see the notes after the results.", "values": {"filled_shells": {"K 3p": {"electrons_per_atom": 6.0, "centre_eV": -11.01, "lower_mark_eV": -11.0, "upper_mark_eV": -11.0}, "Gd 5d": {"electrons_per_atom": 1.1, "centre_eV": -2.59, "lower_mark_eV": -4.7, "upper_mark_eV": -0.7}, "Gd 4f": {"electrons_per_atom": 7.1, "centre_eV": -1.85, "lower_mark_eV": -2.3, "upper_mark_eV": -1.3}, "W 5d": {"electrons_per_atom": 3.1, "centre_eV": -3.74, "lower_mark_eV": -4.9, "upper_mark_eV": -1.9}, "O 2p": {"electrons_per_atom": 4.8, "centre_eV": -1.99, "lower_mark_eV": -4.5, "upper_mark_eV": -0.3}}, "shares_within_0.3_eV_of_the_valence_band_top_percent": {"O 2p": 95, "Gd 4f": 2, "Gd 5d": 1, "W 5d": 1, "the rest": 2}, "shares_within_0.3_eV_of_the_conduction_band_bottom_percent": {"W 5d": 62, "O 2p": 26, "Gd 5d": 6, "Gd 4f": 2, "the rest": 4}, "shares_of_the_highest_filled_state_percent": {"O 2p": 96, "Gd 4f": 2, "the rest": 1}, "shares_of_the_lowest_empty_state_percent": {"W 5d": 63, "O 2p": 26, "Gd 5d": 8, "Gd 4f": 1, "the rest": 3}}, "structure": {"cell": {"a": 10.718, "b": 10.46, "c": 7.593, "beta": 130.83}, "sites": [["K", "4e", 0, 0.2009, 0.25], ["Gd", "4e", 0, 0.7725, 0.25], ["W", "8f", 0.1954, 0.4993, 0.2361], ["O", "8f", 0.0241, 0.3928, 0.9729], ["O", "8f", 0.1274, 0.0796, 0.6875], ["O", "8f", 0.1904, 0.4256, 0.4428], ["O", "8f", 0.2277, 0.1568, 0.1293]], "relaxed_in": "r²SCAN", "starting_structure": "a measured one from the Crystallography Open Database"}, "ground_state": {"method": "r²SCAN", "program": "our DFT code", "energy_above_hull_meV_per_atom": 0, "magnetic_order": "antiferromagnetic", "kind_of_order_is_decided_in_this_method": false}, "notes_on_the_results": {"notes": ["The highest energy at which K 3p holds most of the states is −10.95 eV, and the next band begins 5.65 eV above that.", "The remaining notes are on the crystal's structure and ground state.", "The magnetic order is undecided, since the lowest states are too close to rank with confidence.", "The gap depends on the order: in r²SCAN and on the same k-points, another state, with a net moment of 7.0 μB per formula unit, has a gap that is 0.06 eV narrower."]}, "run_times": {"this_property": ["Our DFT code, r²SCAN single point with density of states (24 atoms, 80 k-points, 810-point k-mesh for the density of states, spin-polarised): 4.1 min on 16 vCPUs (AMD EPYC)."]}}